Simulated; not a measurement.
{"formula": "Ge13Si16P3", "space_group": "P1", "property": "electric field gradients and quadrupole couplings", "method": {"name": "r²SCAN", "program": "dft", "known_error": "In our tests on 74 crystals, 83 quadrupole couplings of various elements lay typically 10% from the measured ones, and within 25% four times in five, though small ones can be far off."}, "notes": ["The gradients are for atoms at rest. Vzz is the tensor's principal value of largest size. A coupling is the size of eQVzz/h, for the isotope's tabulated quadrupole moment Q (Stone, IAEA, INDC(NDS)-0833, 2021). A site's number counts its element's sites in the structure's order."], "caution": "Some of these results are doubtful; see the notes after them.", "structure": {"cell": {"a": 5.43, "b": 11.107, "c": 12.226, "alpha": 64.72, "beta": 89.52, "gamma": 89.71}, "sites": [["Ge", "1a", 0, 0, 0], ["Ge", "1a", 0.0042, 0.7434, 0.503], ["Ge", "1a", 0.2347, 0.4283, 0.3745], ["Ge", "1a", 0.2506, 0.6756, 0.8729], ["Ge", "1a", 0.2534, 0.0578, 0.615], ["Ge", "1a", 0.2529, 0.8098, 0.1266], ["Ge", "1a", 0.504, 0.3754, 0.2402], ["Ge", "1a", 0.4941, 0.4926, 0.5027], ["Ge", "1a", 0.4997, 0.2398, 1.0032], ["Ge", "1a", 0.736, 0.9365, 0.8714], ["Ge", "1a", 0.747, 0.5688, 0.112], ["Ge", "1a", 0.9911, 0.6235, 0.25], ["Ge", "1a", 0.9979, 0.8669, 0.7442], ["Si", "1a", 0.234, 0.306, 0.1252], ["Si", "1a", 0.2423, 0.5517, 0.6322], ["Si", "1a", 0.2498, 0.1846, 0.8707], ["Si", "1a", 0.2515, 0.9378, 0.3804], ["Si", "1a", 0.4898, 0.75, 0.9939], ["Si", "1a", 0.4989, 0.8716, 0.2558], ["Si", "1a", 0.5113, 0.6064, 0.7522], ["Si", "1a", 0.536, 0.9911, 0.4987], ["Si", "1a", 0.7358, 0.6846, 0.3779], ["Si", "1a", 0.7462, 0.0549, 0.1349], ["Si", "1a", 0.7443, 0.304, 0.6261], ["Si", "1a", 0.7513, 0.4248, 0.8765], ["Si", "1a", 0.9871, 0.2401, 0.4981], ["Si", "1a", 1.0015, 0.12, 0.256], ["Si", "1a", 1.0012, 0.4901, 0.997], ["Si", "1a", 1.0003, 0.3648, 0.7495], ["P", "1a", 0.4944, 0.1275, 0.745], ["P", "1a", 0.7307, 0.7964, 0.6292], ["P", "1a", 0.7433, 0.1812, 0.375]], "relaxed_in": "r²SCAN", "starting_structure": "a calculated one from the Open Quantum Materials Database"}, "values": {"sites": {"Ge1": {"Vzz_1e21_V_per_m2": 3.07, "asymmetry": 0.43, "Vzz_axis": "towards a neighbouring Ge", "isotope": "73Ge", "quadrupole_coupling_size_MHz": 14.5, "highest_NQR_line_MHz": 2.39}, "Ge2": {"Vzz_1e21_V_per_m2": 9.16, "asymmetry": 0.24, "Vzz_axis": "towards a neighbouring P", "isotope": "73Ge", "quadrupole_coupling_size_MHz": 43.4, "highest_NQR_line_MHz": 7.2}, "Ge3": {"Vzz_1e21_V_per_m2": -0.75, "asymmetry": 0.69, "Vzz_axis": "at 60° to its shortest bond (to Si)", "isotope": "73Ge", "quadrupole_coupling_size_MHz": 3.55, "highest_NQR_line_MHz": 0.568}, "Ge4": {"Vzz_1e21_V_per_m2": 4.85, "asymmetry": 0.04, "Vzz_axis": "towards a neighbouring Ge", "isotope": "73Ge", "quadrupole_coupling_size_MHz": 23.0, "highest_NQR_line_MHz": 3.83}, "Ge5": {"Vzz_1e21_V_per_m2": 10.5, "asymmetry": 0.4, "Vzz_axis": "towards a neighbouring P", "isotope": "73Ge", "quadrupole_coupling_size_MHz": 49.6, "highest_NQR_line_MHz": 8.15}, "Ge6": {"Vzz_1e21_V_per_m2": 3.15, "asymmetry": 0.95, "Vzz_axis": "at 84° to its shortest bond (to Si)", "isotope": "73Ge", "quadrupole_coupling_size_MHz": 14.9, "highest_NQR_line_MHz": 2.29}, "Ge7": {"Vzz_1e21_V_per_m2": 8.75, "asymmetry": 0.45, "Vzz_axis": "towards a neighbouring P", "isotope": "73Ge", "quadrupole_coupling_size_MHz": 41.5, "highest_NQR_line_MHz": 6.8}, "Ge8": {"Vzz_1e21_V_per_m2": -2.68, "asymmetry": 0.41, "Vzz_axis": "at 13° to its shortest bond (to Si)", "isotope": "73Ge", "quadrupole_coupling_size_MHz": 12.7, "highest_NQR_line_MHz": 2.09}, "Ge9": {"Vzz_1e21_V_per_m2": -1.2, "asymmetry": 0.45, "Vzz_axis": "at 24° to its shortest bond (to Si)", "isotope": "73Ge", "quadrupole_coupling_size_MHz": 5.69, "highest_NQR_line_MHz": 0.933}, "Ge10": {"Vzz_1e21_V_per_m2": 9.93, "asymmetry": 0.47, "Vzz_axis": "towards a neighbouring P", "isotope": "73Ge", "quadrupole_coupling_size_MHz": 47.0, "highest_NQR_line_MHz": 7.7}, "Ge11": {"Vzz_1e21_V_per_m2": -3.28, "asymmetry": 0.84, "Vzz_axis": "at 43° to its shortest bond (to Si)", "isotope": "73Ge", "quadrupole_coupling_size_MHz": 15.6, "highest_NQR_line_MHz": 2.44}, "Ge12": {"Vzz_1e21_V_per_m2": -2.52, "asymmetry": 0.62, "Vzz_axis": "towards a neighbouring Si", "isotope": "73Ge", "quadrupole_coupling_size_MHz": 11.9, "highest_NQR_line_MHz": 1.92}, "Ge13": {"Vzz_1e21_V_per_m2": 6.33, "asymmetry": 0.22, "Vzz_axis": "towards a neighbouring P", "isotope": "73Ge", "quadrupole_coupling_size_MHz": 30.0, "highest_NQR_line_MHz": 4.98}, "Si1": {"Vzz_1e21_V_per_m2": -0.64, "asymmetry": 0.93}, "Si2": {"Vzz_1e21_V_per_m2": 1.15, "asymmetry": 0.37}, "Si3": {"Vzz_1e21_V_per_m2": 3.07, "asymmetry": 0.37}, "Si4": {"Vzz_1e21_V_per_m2": 1.28, "asymmetry": 0.37}, "Si5": {"Vzz_1e21_V_per_m2": 0.99, "asymmetry": 0.38}, "Si6": {"Vzz_1e21_V_per_m2": 0.66, "asymmetry": 0.17}, "Si7": {"Vzz_1e21_V_per_m2": 2.88, "asymmetry": 0.54}, "Si8": {"Vzz_1e21_V_per_m2": 2.86, "asymmetry": 0.57}, "Si9": {"Vzz_1e21_V_per_m2": -0.91, "asymmetry": 0.9}, "Si10": {"Vzz_1e21_V_per_m2": -0.91, "asymmetry": 0.66}, "Si11": {"Vzz_1e21_V_per_m2": 3.17, "asymmetry": 0.34}, "Si12": {"Vzz_1e21_V_per_m2": 0.99, "asymmetry": 0.66}, "Si13": {"Vzz_1e21_V_per_m2": 2.29, "asymmetry": 0.46}, "Si14": {"Vzz_1e21_V_per_m2": 3.11, "asymmetry": 0.16}, "Si15": {"Vzz_1e21_V_per_m2": 0.95, "asymmetry": 0.6}, "Si16": {"Vzz_1e21_V_per_m2": -0.65, "asymmetry": 0.96}, "P1": {"Vzz_1e21_V_per_m2": -0.74, "asymmetry": 0.06}, "P2": {"Vzz_1e21_V_per_m2": -1.49, "asymmetry": 0.77}, "P3": {"Vzz_1e21_V_per_m2": -2.05, "asymmetry": 0.87}}}, "ground_state": {"method": "r²SCAN", "program": "dft", "energy_above_hull_meV_per_atom": 96, "magnetic_order": "none"}, "notes_on_the_results": {"notes": ["At Ge3, a coarser mesh of k-points changes the gradient by 9%.", "By Löwdin's projections, Ge10's p orbital along the axis of Vzz holds 0.78 electrons, and the two across it 0.94 each on average; Ge2's p orbital along the axis of Vzz holds 0.78 electrons, and the two across it 0.95 each on average; Ge5's p orbital along the axis of Vzz holds 0.80 electrons, and the two across it 0.94 each on average. These counts move charge from anions to cations, so they compare only between sites with like neighbours, and to about 0.03 electron. In our tests an imbalance of under 0.2 electron followed the gradient poorly.", "At Si1, Si2, Si3, Si4, Si5, Si6, Si7, Si8, Si9, Si10, Si11, Si12, Si13, Si14, Si15, Si16, P1, P2 and P3, a coarser mesh of k-points may change the gradient by up to a quarter, or by 0.04 × 10²¹ V/m² where it is small.", "Where the asymmetry is near 1, Vzz's sign and axis say little.", "The remaining notes are on the crystal's structure and ground state.", "The ground state's Fermi level lies about 0.8 eV above a gap of about 0.3 eV, with 3 electrons between them for every 32 atoms."]}, "run_times": {"this_property": ["r²SCAN single point with electric field gradients, 2 runs (32 atoms): 52 s (160 k-points) and 1.9 min (84 k-points) on 16 vCPUs.", "r²SCAN single point (32 atoms, 144 k-points): 3.6 min on 16 vCPUs (Intel Xeon).", "Together these used 1.7 vCPU-hours."]}}